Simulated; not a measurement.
{"formula": "Cu5Ag2", "space_group": "I4/mmm", "property": "orbital make-up of the electronic states", "method": {"name": "r²SCAN, with Löwdin's projections of the states", "program": "our DFT code", "known_error": "In our tests on 61 crystals, our DFT code and VASP agreed within 0.05 eV on a centre and 1 point on a share nine times in ten, but another choice of orbitals often changes a share by 10 to 60% of itself, and typically moves a centre by 0.1 eV, or by 0.3 for an early metal's d and 0.7 for a metal's p."}, "notes": ["Our DFT code projects the states on free atoms' orbitals, made orthogonal by Löwdin's method, and our own script averages over energy, so counts and shares are approximate.", "A shell's centre is the mean energy of the middle 80% of its filled states, over all its element's atoms, and its marks are the means around their 10% and 90% points. Its count includes its share of the bonds, so a formally empty shell has one too.", "Energies are from the Fermi level, and states are counted down to −12 eV. A shell may have gaps between its marks, so its centre is a mean and needn't be a level. Weight in a distant band can pull a mark far out, and the centre too.", "Densities of states are of both spins, and are converged to about 5%, except beside narrow peaks and in dips. Those at the Fermi level are averaged over about 0.1 eV, so beside a steep edge they take in its tail."], "caution": "Some of these results are doubtful; see the notes after them.", "values": {"filled_shells": {"Cu 3d": {"electrons_per_atom": 9.8, "centre_eV": -2.89, "lower_mark_eV": -4.5, "upper_mark_eV": -1.8}, "Ag 4d": {"electrons_per_atom": 9.9, "centre_eV": -5.01, "lower_mark_eV": -6.4, "upper_mark_eV": -3.3}}, "states_at_the_fermi_level_per_eV_per_atom": 0.28, "mean_states_per_eV_per_atom_in_ranges_from_the_fermi_level": {"−1.5 to 0 eV": 0.32, "−0.3 to 0 eV": 0.29, "0 to 0.3 eV": 0.28, "0 to 1.5 eV": 0.26}, "shares_at_the_fermi_level_percent": {"Cu 3d": 24, "Ag 4d": 4, "the rest": 72}, "states_at_the_fermi_level_per_eV_per_atom_of_its_element": {"Cu 3d": 0.093, "Ag 4d": 0.043}}, "structure": {"cell": {"a": 2.804, "c": 23.411}, "sites": [["Cu", "2a", 0, 0, 0], ["Cu", "4e", 0, 0, 0.1254], ["Cu", "4e", 0, 0, 0.4373], ["Ag", "4e", 0, 0, 0.2962]], "relaxed_in": "r²SCAN", "starting_structure": "a calculated one from the Open Quantum Materials Database"}, "ground_state": {"method": "r²SCAN", "program": "our DFT code", "energy_above_hull_meV_per_atom": 59, "magnetic_order": "none"}, "notes_on_the_results": {"notes": ["Within 1.5 eV of the Fermi level the density of states, per eV and atom and averaged over about 0.1 eV, is highest (0.65) at the lower end of that range. Within 1.5 eV of the Fermi level it is lowest (0.23) at the upper end of that range.", "The rest of the states lies in shells that aren't named, such as most elements' outer s, or in no orbital, as between the atoms. At the Fermi level it is so large that the named shells are a poor description. Most metals' empty p shells aren't projected on, so their neighbours' counts and shares take in part of that weight."]}, "run_times": {"this_property": ["Our DFT code, r²SCAN single point with density of states (7 atoms, 13×13×13 k-mesh, 23×23×23 k-mesh for the density of states): 37 s on 16 vCPUs (AMD EPYC)."]}}